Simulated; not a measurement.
{"formula": "C6H4Cu2N2S2", "space_group": "Ama2", "property": "Pockels effect", "method": {"name": "r²SCAN perturbation theory for χ⁽²⁾, the Raman tensors and the Born charges, and r²SCAN+rVV10 finite displacements for the vibrations at Γ, in a clamped cell at 0 K and at low optical frequency", "program": "The DFT code, with our own scripts for combining those by Veithen, Gonze and Ghosez's formula", "known_error": "In our tests on ten bulk crystals with gaps over 1.5 eV in r²SCAN, a main entry was typically 16% from the measured one and 0.6 to 1.3 times it, but three or four times off against films of AlN and GaN, and other entries were rougher."}, "notes": ["r is in Voigt's notation, with x, y and z along a, b and c. Symmetry gives the entries that aren't listed, and all change sign in the inverted crystal.", "Each largest value is over all polarisations of the light and directions of the field. The field's sense, which isn't given, is the one that makes r positive, and its parts' signs follow that.", "A field E changes the refractive index n by −n³rE/2.", "The remaining notes are on the crystal's structure and ground state.", "r²SCAN+rVV10 puts Cu's and Ag's filled d levels too high, so such a compound's gap is typically 0.6 to 1.1 eV too narrow, and can close."], "caution": "Some of these results are doubtful; see the notes after them.", "structure": {"cell": {"a": 7.119, "b": 8.472, "c": 12.84}, "sites": [["Cu", "4a", 0, 0, 0], ["Cu", "4b", 0.25, 0.1374, 0.4354], ["C", "4a", 0, 0, 0.237], ["C", "4b", 0.25, 0.1219, 0.7639], ["C", "4b", 0.25, 0.1662, 0.6605], ["C", "4b", 0.25, 0.353, 0.207], ["C", "4b", 0.25, 0.4077, 0.1056], ["C", "4b", 0.25, 0.4616, 0.2884], ["N", "4a", 0, 0, 0.1456], ["N", "4b", 0.25, 0.0621, 0.5814], ["H", "4b", 0.25, 0.2115, 0.8241], ["H", "4b", 0.25, 0.2274, 0.222], ["H", "4b", 0.25, 0.2896, 0.6391], ["H", "4b", 0.25, 0.3257, 0.0405], ["S", "4a", 0, 0, 0.3645], ["S", "4b", 0.25, 0.4006, 0.4202]], "relaxed_in": "r²SCAN+rVV10", "starting_structure": "a measured one from the Crystallography Open Database"}, "values": {"largest_r_pm_per_V": 4.02, "largest_n3r_pm_per_V": 39.4, "largest_n3r_over_the_permittivity_along_the_field_pm_per_V": 7.71, "of_the_largest_r": {"light_polarised": "at θ = 53° from z and φ = 0° from x", "field": "at θ = 44° from z and φ = 0° from x", "electrons_part_pm_per_V": 3.65, "ions_part_pm_per_V": 0.37, "clamped_permittivity_along_the_field": 5.44, "vibrations_that_give_most": [{"frequency_cm-1": 22, "part_pm_per_V": 0.23, "kinetic_energy": "79% on S and 10% on Cu"}, {"frequency_cm-1": 91, "part_pm_per_V": 0.16, "kinetic_energy": "44% on C, 24% on Cu and 20% on N"}]}, "of_the_largest_n3r": {"light_polarised": "at θ = 33° from z and φ = 0° from x", "field": "at θ = 48° from z and φ = 0° from x", "refractive_index": 2.23, "r_pm_per_V": 3.55, "electrons_part_pm_per_V": 2.76, "ions_part_pm_per_V": 0.78, "vibrations_that_give_most": [{"frequency_cm-1": 22, "part_pm_per_V": 0.24, "kinetic_energy": "79% on S and 10% on Cu"}, {"frequency_cm-1": 91, "part_pm_per_V": 0.16, "kinetic_energy": "44% on C, 24% on Cu and 20% on N"}]}, "of_the_largest_n3r_over_the_permittivity": {"light_polarised": "at θ = 33° from z and φ = 0° from x", "field": "at θ = 63° from z and φ = 0° from x", "refractive_index": 2.223, "r_pm_per_V": 3.46, "electrons_part_pm_per_V": 2.77, "ions_part_pm_per_V": 0.69, "clamped_permittivity_along_the_field": 4.92, "vibrations_that_give_most": [{"frequency_cm-1": 22, "part_pm_per_V": 0.29, "kinetic_energy": "79% on S and 10% on Cu"}, {"frequency_cm-1": 91, "part_pm_per_V": 0.19, "kinetic_energy": "44% on C, 24% on Cu and 20% on N"}]}, "r_pm_per_V": {"r13": -3.46, "r51": -2.9, "r33": -1.92, "r23": -0.4, "r42": -0.33}, "electrons_parts_pm_per_V": {"r13": -4.06, "r51": -2.43, "r33": -0.69, "r23": -0.3, "r42": -0.19}, "ions_parts_pm_per_V": {"r13": 0.6, "r51": -0.47, "r33": -1.24, "r23": -0.1, "r42": -0.14}, "refractive_indices_for_light_polarised": {"along a": 1.887, "along b": 1.932, "along c": 2.44}}, "ground_state": {"method": "r²SCAN+rVV10", "program": "dft", "energy_above_hull_meV_per_atom": 237, "magnetic_order": "none"}, "notes_on_the_results": {"notes": ["The electrons' response keeps r²SCAN's own gap, which is about 1.6 eV on its k-mesh, though a mesh can miss the band edges. The cell is clamped, as above its acoustic resonances, so the part that a piezoelectric strain adds is left out.", "With the force constants stiffer by an assumed error of 0.06 eV/Å², the largest r would be about 3.86 pm/V. With them as much softer, it could change far more.", "With the force constants stiffer by an assumed error of 0.06 eV/Å², the r in the largest n³r would be about 3.38 pm/V. With them as much softer, it could change far more.", "With the force constants stiffer by an assumed error of 0.06 eV/Å², the r in the largest n³r over the permittivity would be about 3.26 pm/V. With them as much softer, it could change far more.", "The CN groups and groups that contain hydrogen are held in one orientation here. In a real crystal such groups often turn or are disordered, which can average their share of the effect away. Copper's filled 3d levels lie too high in r²SCAN, which often makes the gap far too narrow, so the electrons' response may be several times too large."]}, "run_times": {"this_property": ["r²SCAN DFPT Raman tensors and χ⁽²⁾ with their ground state (32 atoms, 36 k-points, further k-points of its own for the field's response): 3.2 min on 16 vCPUs (AMD EPYC).", "r²SCAN+rVV10 finite-difference Γ-point phonons with their ground state (32 atoms, 48 k-points): 14 min on 16 vCPUs (Intel Xeon).", "r²SCAN DFPT permittivity and Born charges with their ground state (32 atoms, 48 k-points, further k-points of its own for the field's response): 56 s on 16 vCPUs (Intel Xeon).", "Together these used 4.9 vCPU-hours."]}}